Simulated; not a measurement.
{"material": "amorphous Al₃₇Si₃₃B₃₀ oxynitride with 24% N", "nominal_atomic_percent": {"Al": 14.88, "B": 12.06, "N": 14.35, "O": 45.44, "Si": 13.27}, "how_its_cells_were_made": "The learned potential PET-MAD-S 1.6 cooled 6 melts of about 99 atoms (starting temperature 3900 to 4300 K) at 110 to 120 K/ps, with its pressure corrected to DFT's, to 45% of their starting temperature, and then to 300 K in a few ps. VASP, in r²SCAN+rVV10 without spin, then relaxed each glass's atoms and volume at 0 K. Springs kept the hot anions from pairing. So fast a quench leaves more disorder than a real glass has, and the composition may really crystallise or unmix.", "cell": "Number 6 of 6. One cell's values scatter about the glass's.", "atoms_in_the_cell": {"Al": 15, "B": 12, "N": 15, "O": 46, "Si": 14}, "structure": {"method": "A learned potential's quench, last relaxed in r²SCAN+rVV10 by our DFT code.", "cubic_cell_side_angstrom": 10.484, "positions_angstrom": {"Al": [[5.99, 8.78, 6.93], [10.36, 4.85, 10.17], [7.26, 4.28, 0.55], [2.24, 9.72, 8.54], [3.59, 6.71, 7.67], [9.57, 2.91, 7.53], [2.69, 9.09, 2.91], [2.51, 5.57, 10.1], [5.03, 5.66, 5.48], [0.74, 7.62, 8.86], [10.27, 5.47, 7.14], [7.54, 0.7, 3.33], [4.1, 4.53, 3.06], [2.26, 2.76, 0.58], [5.43, 7.82, 3.73]], "B": [[9.23, 9.1, 4.6], [10.24, 6.75, 4.45], [0.78, 1.29, 7.44], [3.7, 0.7, 10.18], [5.08, 0.2, 2.89], [1.18, 9.11, 0.69], [7.81, 4.59, 6.18], [9.76, 4.43, 4.7], [5.58, 0.69, 5.52], [4.32, 2.29, 1.48], [0.86, 2.53, 5.13], [2.37, 4.23, 7.52]], "N": [[9.91, 7.19, 7.69], [10.15, 8.12, 4.08], [0.15, 3.43, 4.26], [8.76, 9.86, 3.45], [4.1, 1.34, 2.63], [2.24, 2.25, 4.79], [6.39, 0.16, 1.82], [9.21, 4.37, 6.03], [3.72, 3.59, 1.39], [4.75, 1.55, 0.24], [9.52, 5.65, 3.9], [2.31, 5.11, 3.45], [6.95, 0.54, 9.34], [3.8, 9.93, 9.46], [6.13, 0.15, 6.72]], "O": [[7.82, 2.38, 3.75], [7.41, 4.76, 7.44], [1.5, 4.06, 10.27], [8.11, 1.99, 7.31], [2.56, 7.76, 3.94], [2.85, 5.2, 8.41], [2.23, 7.97, 7.92], [9.8, 4.4, 8.56], [6.91, 4.62, 5.09], [5.08, 5.42, 7.32], [1.64, 0.28, 7.32], [0.06, 4.66, 1.82], [7.28, 2.55, 0.68], [7.68, 4.74, 2.39], [6.16, 4.76, 9.77], [6.73, 8.01, 2.58], [2.42, 1.19, 10.35], [1.02, 9.14, 9.78], [1.24, 4.47, 6.89], [4.49, 9.34, 3.1], [0.76, 6.4, 5.38], [9.34, 9.73, 8.47], [2.35, 8.77, 1.24], [1.54, 2.52, 2.27], [0.18, 1.86, 8.48], [0.07, 9.38, 1.43], [4.85, 8.0, 8.08], [3.13, 3.13, 7.24], [3.33, 6.34, 5.9], [4.91, 6.12, 3.68], [4.62, 1.61, 5.59], [1.84, 0.02, 3.38], [8.77, 5.21, 0.42], [5.78, 2.77, 8.01], [5.58, 8.4, 0.28], [5.77, 7.72, 5.5], [5.98, 0.33, 4.21], [5.61, 3.59, 2.98], [0.88, 6.37, 10.05], [4.23, 4.08, 5.03], [0.25, 1.97, 6.23], [7.42, 8.5, 8.06], [8.76, 9.14, 5.9], [8.0, 9.06, 0.31], [9.22, 7.22, 1.82], [3.62, 6.95, 9.97]], "Si": [[7.93, 9.66, 9.29], [9.01, 8.53, 7.38], [3.56, 2.79, 5.71], [6.67, 8.97, 1.31], [6.02, 4.39, 8.21], [6.39, 1.25, 0.34], [9.15, 5.61, 2.15], [6.71, 1.4, 7.81], [2.26, 6.37, 4.64], [2.5, 1.46, 3.29], [7.03, 3.76, 3.6], [1.1, 4.04, 2.97], [9.63, 8.65, 2.53], [4.4, 8.37, 9.69]]}}, "density": {"method": "The volume that VASP's r²SCAN+rVV10 gave after the learned potential's quench.", "known_error": "It was 4% from the measured density (root mean square) in 45 oxide glasses and dense films.", "g_per_cm3": 2.7}, "thermal_conductivity": {"method": "Calculated by the harmonic theory of Allen and Feldman, in r²SCAN+rVV10 without spin, by our plane-wave PAW DFT code. That relaxed the cell's atoms again at its volume, to 0.003 eV/Å, and found its force constants by perturbation theory, at 500 eV and Γ. They were interpolated to 4×4×4 wavevectors, with the long-ranged forces of the Born charges. A mode's diffusivity sums its couplings to the others by the heat flux, and we gave that sum's delta function a Gaussian's standard deviation of 1.7 meV, which is four spacings of the lower half of the modes. The modes have Bose–Einstein statistics, and the structure is frozen at every temperature. Anharmonicity, the long free paths of sound waves, any electrons' heat and a film's interfaces are left out.", "known_error": "It usually reads low, and it failed its check on films. For about 55 bulk oxide glasses at room temperature, it gave a median 0.8 of the measured value, and 0.65 to 1.1 for eight in ten. About a quarter of those were measured as diffusivities, which we multiplied by our own heat capacities. For 19 oxide and nitride films the median was 0.8 too, but that range was 0.5 to 1.6, and it predicted the changes between one laboratory's films no better than assuming none. In–Zn and In–Ga–Zn oxides read 0.45 to 0.75, and no oxide of Hf or Zr could be checked. Other temperatures are nearly unchecked, and the cold values can be much lower still, as Si₃N₄'s was at 100 K.", "at_300_k_w_per_m_k": 1.09, "along_x_y_and_z_at_300_k_w_per_m_k": [0.965, 1.13, 1.17], "by_temperature_w_per_m_k": {"100 K": 0.436, "150 K": 0.67, "200 K": 0.85, "250 K": 0.985, "300 K": 1.09, "400 K": 1.23, "500 K": 1.31, "600 K": 1.37}}, "dielectric_response": {"method": "Perturbation theory in r²SCAN+rVV10 by our DFT code, on a shifted 2×2×2 mesh, with the ions' part from the harmonic modes at Γ. One soft mode can dominate that part in a cell.", "known_error": "These weren't themselves checked against measurements. In 356 oxide cells both constants were a median 2% above those of a method in VASP, whose static constant erred by about 25% against measured oxides. That one was 1.6 to 1.8 times too high for five of nine films with much La or Zr, and only 0.4 to 0.6 of the four highest measured constants, those of Nb₂O₅, SrTa₂O₆, LaLuO₃ and a bismuth borate.", "electronic_dielectric_constant": 2.85, "static_dielectric_constant": 6.79, "mean_born_charges_e": {"Al": 2.8, "B": 2.1, "N": -2.06, "O": -1.77, "Si": 3.23}}, "run_times": ["r²SCAN+rVV10 relaxation, perturbation theory with a field and Allen–Feldman sums in our DFT code (102 atoms): 403 s on 16 vCPUs (AMD EPYC)."]}